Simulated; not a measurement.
{"formula": "Y3ScZn2", "space_group": "P4/mmm", "property": "Bader charges", "method": {"name": "r²SCAN, with Bader's analysis of the density", "program": "our DFT code", "known_error": "In our tests on over 100 crystals, our DFT code's and VASP's mean charges of an element differed by 0.01 e in the median, and by about 0.3 e at most, in perchlorates, where our DFT code's match a calculation with all the electrons."}, "notes": ["Sites are numbered by element in the order of the structure's list, and are given only where an element's atoms differ by 0.05 e or more.", "A Bader charge is not an oxidation state: in a salt it's usually smaller, and in an alloy it also counts how the atoms share the space.", "Our own script averages the atoms' charges, and gives any maximum of the density on a bond between two like atoms of a non-metal or metalloid to those atoms.", "Electrons between the atoms, as in an electride, count as an atom's unless the density has a maximum there.", "The remaining notes are on the crystal's structure and ground state.", "r²SCAN can give a metal moments that are too large, or that the real one lacks, and can choose the wrong order."], "caution": "Some of these results are doubtful; see the notes after them.", "values": {"mean_charges_e": {"Y": 1.17, "Sc": null, "Zn": -1.59}, "charges_of_unlike_sites_e": {"Y1": 1.46, "Y2": 1.03}, "mean_basin_volumes_Å3": {"Y": 20.6, "Sc": 28.4, "Zn": 28.7}, "electrons_outside_the_atoms_per_formula_unit": null}, "structure": {"cell": {"a": 3.553, "c": 11.898}, "sites": [["Y", "1a", 0, 0, 0], ["Y", "2g", 0, 0, 0.2998], ["Sc", "1d", 0.5, 0.5, 0.5], ["Zn", "2h", 0.5, 0.5, 0.1507]], "relaxed_in": "r²SCAN", "starting_structure": "a calculated one from the Alexandria database"}, "ground_state": {"method": "r²SCAN", "program": "our DFT code", "energy_above_hull_meV_per_atom": 46, "magnetic_order": "ferromagnetic"}, "notes_on_the_results": {"notes": ["The density has maxima away from the nuclei, whose 0.27 electrons per formula unit belong to no atom.", "Some are so faint that a small change of the density could remove them. Sc has −0.07 e with them and about −0.20 without, so its charge is not settled."]}, "run_times": {"this_property": ["Our DFT code, r²SCAN single point with Bader charges (6 atoms, 784 k-points, spin-polarised): 99 s on 4 vCPUs (Intel Xeon)."]}}